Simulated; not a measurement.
{"formula": "NbS2Cl2", "space_group": "C2/m", "property": "the gap in a hybrid whose share of exact exchange follows the crystal's screening", "method": {"name": "a dielectric-dependent hybrid, starting from the crystal as relaxed in r²SCAN+rVV10", "program": "dft", "run_in": "DD-r²SCANH with spin–orbit coupling", "in_general": "DD-r²SCANH is r²SCAN with a share 1/ε∞ of exact exchange at every range. Elements beyond Ni bring spin–orbit coupling, except beside some lanthanides. Zero-point motion, narrowing wide gaps by up to 1 eV, is omitted. Allowing for both, over 39 solids (Riemelmoser et al., 2026, Nat. Commun. 17, 8323) its mean error was 0.1 eV for gaps under 4.5 eV and 0.4 above. HSE06 rivals it only below 2 eV. The DFT code gives the permittivity and the levels, and our own scripts find the band edges among them.", "caveats": ["This hybrid has no fitted number, but its authors chose r²SCAN as its base by agreement with measured band gaps, and this crystal may have been among those compared."]}, "values": {"band_gap_by_DD-r²SCANH_in_eV": 2.94, "excess_of_the_least_direct_gap_over_the_band_gap_by_DD-r²SCANH_in_eV": 0, "electronic_permittivity_by_r²SCAN": 5.14}, "structure": {"cell": {"a": 6.258, "b": 11.107, "c": 6.666, "beta": 110.84}, "sites": [["Nb", "4g", 0, 0.129, 0], ["S", "4i", 0.1513, 0, 0.326], ["S", "4i", 0.3448, 0, 0.1413], ["Cl", "8j", 0.2235, 0.2075, 0.769]], "relaxed_in": "r²SCAN+rVV10", "starting_structure": "a measured one from the Crystallography Open Database"}, "notes_on_the_results": {"notes": ["The DFT code calculated the crystal as relaxed in r²SCAN+rVV10, with no atom moved, in the dielectric-dependent hybrid DD-r²SCANH, which here is r²SCAN with 19.5% exact exchange at every range.", "That share is the inverse of the electronic permittivity, which by perturbation theory in r²SCAN is 5.14, the mean of the principal values 4.11, 5.34 and 5.97.", "Band gap in DD-r²SCANH, with spin–orbit coupling: 2.94 eV, direct, at the zone-boundary point k = (0, 1, 0.5). Without the coupling the band gap is 2.95 eV. Here k is in the reciprocal axes of the conventional cell."]}, "run_times": {"this_calculation": ["r²SCAN DFPT permittivity and Born charges with their ground state (10 atoms, 80 k-points, 80-point k-mesh for the density and further k-points of its own for the field's response): 7 s on 16 vCPUs (AMD EPYC).", "r²SCAN-based global hybrid single point with band energies (10 atoms, 45 k-points, bands at 5 k-points): 42 s on 16 vCPUs (AMD EPYC).", "r²SCAN+SOC single point with band energies (10 atoms, 40 k-points, with a search for the band edges over many further k-points): 10 s on 16 vCPUs (Intel Xeon).", "r²SCAN-based global hybrid+SOC single point with band energies (10 atoms, 45 k-points, bands at 1 k-point): 7.7 min on 16 vCPUs (AMD EPYC).", "Together these used 2.3 vCPU-hours."]}}